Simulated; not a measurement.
{"formula": "InP", "space_group": "F-43m", "property": "electronic permittivity and Born charges", "method": {"name": "HSE06 perturbation theory, with the ions held, on the structure from r²SCAN+rVV10", "program": "dft", "known_error": "In our tests of HSE06 on 19 crystals without moments, the electronic permittivity was typically 2% from the measured one, and at worst 35% too low."}, "notes": ["The indices and the reflectance, at normal incidence, hold well below the gap and above the vibrations, and the polarisability is by Clausius and Mossotti's relation.", "The structure's stability wasn't tested in HSE06."], "caution": "Some of these results are doubtful; see the notes after them.", "values": {"electronic_permittivity": 9.07, "refractive_index": 3.01, "principal_refractive_indices": [3.012, 3.012, 3.012], "birefringence": 0.0, "reflectance_below_the_gap": 0.252, "electronic_polarisability_Å3_per_formula_unit": 8.87, "electronic_permittivity_tensor": [[9.07, 0, 0], [0, 9.07, 0], [0, 0, 9.07]], "born_charges_e": [{"site": "In", "mean": 2.57}, {"site": "P", "mean": -2.57}]}, "measured": ["The measured electronic permittivity is 9.61, at 300 K (quoted by Skelton et al., arXiv:2005.00277, 2020).", "The measured refractive index is 3.05, for light of 10 μm (quoted by Durvasula and Murarka, GACIAC HB-84-01, 1984).", "An index that is measured with visible or near-infrared light lies above its long-wavelength limit, and the more so the nearer the light is to the gap.", "Measured: electronic permittivity 9.61 (300 K).", "Measured: electronic permittivity 9.61 (cubic).", "Measured: electronic permittivity 9.6 (cubic).", "Measured: refractive index 3.17 (at 1500 nm).", "Measured: refractive index 3.5 (at 920 nm)."], "structure": {"cell": {"a": 5.886}, "sites": [["In", "4a", 0, 0, 0], ["P", "4c", 0.25, 0.25, 0.25]], "relaxed_in": "r²SCAN+rVV10", "starting_structure": "a measured one from the Crystallography Open Database"}, "ground_state": {"method": "r²SCAN+rVV10", "program": "dft", "energy_above_hull_meV_per_atom": 0, "magnetic_order": "none"}, "notes_on_the_results": {"notes": ["Where the gap without exact exchange is narrow or closed, as it is here, HSE06's electronic permittivity can be far off.", "The remaining notes are on the crystal's structure and ground state.", "At its size, the gap in r²SCAN+rVV10 is typically 20 to 40% too narrow, by our tests, and can be under half the real one."]}, "run_times": {"this_property": ["HSE06 single point (2 atoms, 6×6×6 k-mesh): 5 s on 16 vCPUs (Intel Xeon).", "HSE06 DFPT permittivity and Born charges with their ground state (2 atoms, 6×6×6 k-mesh, 8×8×8 k-mesh for the field's response in a reduced basis, 3×3×3 k-mesh for the exact exchange in that response): 52 s on 16 vCPUs (Intel Xeon).", "Together these used 15 vCPU-minutes."]}}